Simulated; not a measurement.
{"formula": "Sr5Nb4O15", "space_group": "P-3c1", "property": "relaxed structure and ground state", "method": {"name": "PBE", "program": "dft", "in_general": "The crystal is relaxed with density functional theory in a plane-wave PAW code, using PBE, a GGA functional, with spin. DFT starts from a learned potential's guess (PET-MAD or PET-OMat) where that lies near the starting structure, and from the starting structure too where the guess goes far. A few collinear magnetic orders are tried wherever a moment survives, and the relaxation keeps the starting symmetry unless such an order lowers it. All this is at 0 K, for perfectly ordered crystals, without zero-point energy, spin–orbit coupling, a Hubbard U or long-range dispersion forces."}, "structure": {"cell": {"a": 5.708, "c": 23.205}, "sites": [["Sr", "2a", 0, 0, 0.25], ["Sr", "4d", "1/3", "2/3", 0.0289], ["Sr", "4d", "1/3", "2/3", 0.3582], ["Nb", "4c", 0, 0, 0.0913], ["Nb", "4d", "1/3", "2/3", 0.1975], ["O", "6f", 0.4551, 0, 0.25], ["O", "12g", 0.0968, 0.3302, 0.4439], ["O", "12g", 0.1177, 0.3326, 0.6543]], "relaxed_in": "PBE", "starting_structure": "a measured one from the Crystallography Open Database", "before_relaxation": {"space_group": "P-3c1", "cell": {"a": 5.666, "c": 22.968}, "sites": [["Sr", "2a", 0, 0, 0.25], ["Sr", "4d", "1/3", "2/3", 0.0311], ["Sr", "4d", "1/3", "2/3", 0.3578], ["Nb", "4c", 0, 0, 0.0908], ["Nb", "4d", "1/3", "2/3", 0.1972], ["O", "6f", 0.4639, 0, 0.25], ["O", "12g", 0.1096, 0.3327, 0.4443], ["O", "12g", 0.1252, 0.3339, 0.6535]]}}, "values": {"volume_Å3_per_atom": 13.64, "density_g_per_cm3": 5.32, "formation_energy_eV_per_atom": -2.936, "band_gap_eV": 2.96, "least_direct_gap_eV": 3.0, "magnetic_order": "none"}, "measured": ["Measured at an unlisted temperature: a = 5.666 Å and c = 22.968 Å (Teneze et al., Zeitschrift für Kristallographie - New Crystal Structures 215, 11, 2000; COD 8101224). The relaxed volume is 2.5% larger. In the measured cell, the relaxed fractional coordinates put every atom within 0.07 Å of its measured place."], "notes_on_the_results": {"notes": ["Relaxed Sr₅Nb₄O₁₅: space group P-3c1, 48 atoms in the primitive cell, 13.64 Å³ per atom, 5.32 g/cm³", "Neighbours: Sr1 has 12 O (3 at 2.60, 6 at 2.78 and 3 at 3.11 Å) [SrO₁₂ cuboctahedron]. Sr2 has 6 O (3 at 2.54 and 3 at 2.61 Å) [6 more O at 3.30 to 3.36 Å]. Sr3 has 12 O (6 at 2.59 to 2.62 and 6 at 3.01 to 3.15 Å) [distorted SrO₁₂ cuboctahedron]. Nb1 has 6 O (3 at 1.87 and 3 at 2.22 Å) [NbO₆ octahedron, uneven bonds, angles 81 to 102°]. Nb2 has 6 O (3 at 1.95 and 3 at 2.07 Å) [NbO₆ octahedron, angles 87 to 96°]. O1 has 2 Nb at 2.07 Å (166° apart) and 4 Sr (1 at 2.60, 2 at 3.01 and 1 at 3.11 Å). O2 has 1 Nb at 1.87 Å and 3 Sr (1 at 2.54, 1 at 2.61 and 1 at 2.62 Å). O3 has 2 Nb at 1.95 and 2.22 Å (161° apart) and 3 Sr (1 at 2.59, 1 at 2.78 and 1 at 3.15 Å). The shortest Sr–Nb distance is 3.50 Å and Sr–Sr 3.56 Å.", "Formation energy: −2.936 eV per atom, from fcc Sr (space group Fm-3m), bcc Nb (space group Im-3m) and O₂ molecules.", "Magnetism: no moments survive from a start with parallel spins.", "Band gap (PBE): 2.96 eV, indirect, from M to Γ. The least direct gap is 3.00 eV, at Γ."]}, "run_times": {"this_calculation": ["The learned potential PET-MAD, first guess at the structure, which DFT may not use (48 atoms): 15 s on 4 vCPUs (AMD EPYC).", "PBE single point (48 atoms, 16 k-points, spin-polarised): 21 s on 4 vCPUs (AMD EPYC).", "PBE single point (48 atoms, 98 k-points): 20 s on 16 vCPUs (Intel Xeon).", "PBE relaxation (48 atoms, 16 k-points, 8 steps): 11 s on 16 vCPUs (AMD EPYC).", "PBE single point with band energies, 2 runs (48 atoms, 16 k-points): 13 s (bands at 14 k-points) and 16 s (bands at 34 k-points) on 16 vCPUs (AMD EPYC).", "PBE single point with band energies (48 atoms, 16 k-points, bands at 6 k-points): 16 s on 4 vCPUs (AMD EPYC).", "Together these used 19 vCPU-minutes."]}}